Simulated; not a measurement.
{"formula": "ZnNi5Se8", "space_group": "F-43m", "property": "electric field gradients and quadrupole couplings", "method": {"name": "r²SCAN", "program": "our DFT code", "known_error": "In our tests on 74 crystals, none a known magnet or with a U, 83 quadrupole couplings lay typically 10% from the measured ones, but small ones can be far off, and in four salts with nearly degenerate d orbitals Fe's Mössbauer splittings were mostly 1.6 to 3 times too large."}, "notes": ["The gradients are for atoms at rest. Vzz is the tensor's principal value of largest size. A coupling is the size of eQVzz/h, for the isotope's tabulated quadrupole moment Q (Stone, IAEA, INDC(NDS)-0833, 2021). A site's number counts its element's sites in the structure's order.", "The gradients are those of the magnetic state, whose order, uneven filling of the orbitals or slight distortion can give a site a gradient or an asymmetry that the structure's symmetry forbids. Where it makes a site's atoms differ, the largest is given. An NQR line leaves out the hyperfine field of that order, which would split it.", "The remaining notes are on the crystal's structure and ground state.", "Without a U, r²SCAN can turn an insulating sulfide or selenide with moments into a metal, as r²SCAN did GaV₄S₈ in our tests, though most such metals had no gap in HSE06 either.", "r²SCAN can give a metal moments that are too large, or that the real one lacks, and can choose the wrong order."], "caution": "Some of these results are doubtful; see the notes after them.", "values": {"sites": {"Zn": {"Vzz_1e21_V_per_m2": 0.0}, "Ni1": {"Vzz_1e21_V_per_m2": 0.0}, "Ni2": {"Vzz_1e21_V_per_m2": -1.89, "asymmetry": 0.0, "Vzz_axis": "along ⟨111⟩", "isotope": "61Ni", "quadrupole_coupling_size_MHz": 7.42, "highest_NQR_line_MHz": 3.71}, "Se1": {"Vzz_1e21_V_per_m2": 0.8, "asymmetry": 0.0}, "Se2": {"Vzz_1e21_V_per_m2": null}}}, "structure": {"cell": {"a": 10.124}, "sites": [["Zn", "4a", 0, 0, 0], ["Ni", "4c", 0.25, 0.25, 0.25], ["Ni", "16e", 0.624, 0.624, 0.624], ["Se", "16e", 0.3838, 0.3838, 0.3838], ["Se", "16e", 0.863, 0.863, 0.863]], "relaxed_in": "r²SCAN", "starting_structure": "a calculated one from the Alexandria database"}, "ground_state": {"method": "r²SCAN", "program": "our DFT code", "energy_above_hull_meV_per_atom": 46, "magnetic_order": "ferrimagnetic"}, "notes_on_the_results": {"notes": ["In 10²¹ V/m², Vzz comes out as +0.14 (asymmetry 0.00) at Se2. That isn't given as a value, since it changes much with the k-points.", "By Löwdin's projections, Ni2's d orbitals hold 8.63 electrons, and dxy + dx²−y² − (dxz + dyz)/2 − dz² is −0.03, with z along the axis of Vzz. These counts move charge from anions to cations, so they compare only between sites with like neighbours, and to about 0.03 electron. A positive imbalance makes Vzz more positive, but uneven p orbitals, which aren't counted, often outweigh it.", "The gradient at Ni2 is less sure than the known error says. In our repeats of gradients over 0.3 × 10²¹ V/m² that passed our other checks, our DFT code's and VASP's sizes differed by over a quarter at 17 of 48 sites of Ni and 12 of 44 of Ir, against 4% of all others.", "At Se1, a coarser mesh of k-points may change the gradient by up to a quarter, or by 0.04 × 10²¹ V/m² where it is small."]}, "run_times": {"this_property": ["Our DFT code, r²SCAN single point with electric field gradients (14 atoms, 9×9×9 k-mesh, spin-polarised): 2.0 min on 16 vCPUs (Intel Xeon).", "Our DFT code, r²SCAN single point with electric field gradients (14 atoms, 7×7×7 k-mesh, spin-polarised): 3.9 min on 4 vCPUs (Intel Xeon).", "Our DFT code, r²SCAN single point (14 atoms, 7×7×7 k-mesh, spin-polarised): 4.0 min on 4 vCPUs (Intel Xeon).", "Together these used 64 vCPU-minutes."]}}